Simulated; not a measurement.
{"formula": "Y3Sc5S8", "space_group": "R-3m", "property": "Bader charges", "method": {"name": "r²SCAN, with Bader's analysis of the density", "program": "our DFT code", "known_error": "In our tests on over 100 crystals, our DFT code's and VASP's mean charges of an element differed by 0.01 e in the median, and by about 0.3 e at most, in perchlorates, where our DFT code's match a calculation with all the electrons."}, "notes": ["A Bader charge is not an oxidation state: in a salt it's usually smaller, and in an alloy it also counts how the atoms share the space.", "Our own script averages the atoms' charges, and gives any maximum of the density on a bond between two like atoms of a non-metal or metalloid to those atoms.", "Electrons between the atoms, as in an electride, count as an atom's unless the density has a maximum there."], "structure": {"cell": {"a": 7.548, "c": 18.46}, "sites": [["Y", "9d", 0.5, 0, 0.5], ["Sc", "3a", 0, 0, 0], ["Sc", "3b", 0, 0, 0.5], ["Sc", "9e", 0.5, 0, 0], ["S", "6c", 0, 0, 0.2555], ["S", "18h", 0.163, 0.837, 0.587]], "relaxed_in": "r²SCAN", "starting_structure": "a calculated one from the Alexandria database"}, "values": {"mean_charges_e": {"Y": 1.73, "Sc": 1.62, "S": -1.66}, "mean_basin_volumes_Å3": {"Y": 14.7, "Sc": 11.1, "S": 25.5}}, "ground_state": {"method": "r²SCAN", "program": "our DFT code", "energy_above_hull_meV_per_atom": 28, "magnetic_order": "none"}, "run_times": {"this_property": ["Our DFT code, r²SCAN single point with Bader charges (16 atoms, 7×7×7 k-mesh): 12 s on 16 vCPUs (AMD EPYC)."]}}